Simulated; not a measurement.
{"property": "capture of carriers at a defect's level", "host": "polar orthorhombic HfO₂", "formula": "HfO2", "space_group": "Pca2_1", "defect": "Ta on a site of Hf", "symbol": "Ta_Hf", "level": "(+1/0)", "series": ["Capture at the levels of Ta_Hf in polar orthorhombic HfO₂", "Capture at the (+1/0) level of Ta_Hf in polar orthorhombic HfO₂, alone and with a neighbouring defect", "Capture at the (+1/0) level of defects on a site of Hf in polar orthorhombic HfO₂", "Capture at the (+1/0) level of Ta on a cation's site, in several hosts"], "method": "Every value is calculated by DFT, and not measured, in our plane-wave PAW DFT code. Each is under its method's name: the screened hybrid HSE06; DD-r²SCAN, which is r²SCAN with a share of 1/ε∞ = 0.212 of unscreened exact exchange; the middle-range hybrid HISS; or plain r²SCAN, whose gap is too narrow. The cell has 144 sites, on r²SCAN's lattice, with one mean-value k-point and smooth cutoffs centred on 510 eV (HSE06 and HISS) and 540 eV (DD-r²SCAN and r²SCAN). Each charge's start came from a search of many sites, shapes and spins in r²SCAN and HSE06, on an earlier build. HSE06 relaxed those starts. To find two states that a downhill path joins, one charge's structure is then given the other charge and relaxed. Each method relaxed both states at those spins, and followed each along the line through the minima, with closed shells kept unpolarised. Lower electronic states were searched for at both minima's structures, and not at the other points. The points take a looser SCF tolerance than the default, which moved a test's energy by under 0.2 meV. Where the carrier leaves its orbital on the defect, the difference of the two curves is extended as a straight line. Levels have Kumagai and Oba's correction (Phys. Rev. B 89, 195205), and count from that method's own band edges. The ions beyond the cell are added, as a second vibration that a point charge displaces, to the relaxation energies, Huang–Rhys factors, light, barriers and cross-sections. Cross-sections follow Alkauskas, Yan and Van de Walle (Phys. Rev. B 90, 075202), on each method's anharmonic curves. All take HSE06's electron–phonon coupling with the bands within 26 meV of the edge, uncorrected for the cell's charge, and a point charge's Sommerfeld factor at HSE06's harmonic mean mass. That analysis is by our own code. There is no spin–orbit coupling, dispersion term, vibrational entropy or narrowing of the gap by vibrations.", "lab_check": {"result": "This kind missed most of the marks that were set before it was compared with measurements. Only its levels passed. The figures are HSE06's, mostly for Si, Ge and GaN, and no gate oxide or silicon nitride was checked.", "levels": "Passed in HSE06 and DD-r²SCAN, and missed in the other two. 55 of 57 were found, and missed by 0.13 eV on average (10% of the gap), and by up to 0.67. DD-r²SCAN's missed by 0.13, HISS's by 0.18 and r²SCAN's by 0.28. Differences within a host missed by 0.14 eV, which is 90% of their mean size, though those over 0.2 eV had the right sign in 93% of pairs. The only three in oxides (Ga₂O₃ and ZnO) were all about 0.4 eV too shallow (34 to 71% of their depth). HSE06's gaps of GaN and AlN are 8% too narrow, and the other hybrids' 5 to 16% too wide. Oxides' gaps may be further off.", "relaxation_energies": "Missed. 20 were too large by 0.17 eV on average (53% of the measured mean), as an offset and not a factor, and the other hybrids' were larger still. In GaN about 0.07 eV of that comes from how the measured ones are defined. Changes within a host were good to 28%, and those over 0.1 eV had the right sign in 96% of pairs. Ten phonon energies were 37% too low, largely as they leave out the ions beyond the cell.", "light": "Missed. All 16 energies were too low, by 0.45 eV on average (17%; DD-r²SCAN's missed by 12% and HISS's by 11%) and by up to 1.3 in ZnO, though changes over 0.2 eV within a host all had the right sign. Ten widths in GaN were within 11% on average, but their order was unreliable.", "cross_sections": "Missed badly. 30 of 44 got a value. The 16 that release under three times their relaxation energy were off by a median factor of 10, and by up to 10⁵. The other 14 were off by a median factor of about 6,000, and by up to 10¹⁰ or more, nearly all too low, as were all 7 at attractive centres.", "barriers": "Missed. The cross-sections' own had a value for only 11, which missed by 0.02 eV on average, or as much as their size. Of the 16 classical barriers on the curves, 8 were under 0.1 eV, and the rest were 0.12 to 2.3 eV. So a high barrier or a small cross-section here doesn't show that the real capture is slow."}, "known_error": "A random sample, of 69 levels of 25 defects, was repeated in HSE06 in a cell about twice as large, at one k-point. In gaps over 2 eV the levels moved by 0.3% of the gap on average, the relaxation energies by 1.5% of their mean and the barriers by 5% of theirs. In narrower gaps those were 1.3%, 7% and 27%, the last mostly in a few cases. Cross-sections typically moved under twofold, but at worst by over 10⁵ (in Ge). By the later, fuller set of those repeats, about one in nine distances between the minima, and one in seven Huang–Rhys factors, moved by 10% or more. Searching 26 crossings in all coordinates changed their barriers by about 20% of their mean, and lowered 5 by over 0.1 eV. In a small cell, VASP's HSE06 repeated 172 sums of the two relaxation energies to 0.3% of their mean in the wider gaps, and to 0.5% in the narrower. In one more it ended in another electronic state, and was 55% higher. A barrier that rests on an extended curve is rough. Searching 61 defects again, with three times the random moves, found a lower state at 7 of their 183 stable charges (4%).", "definitions": "Q is the mass-weighted distance along the straight line from the higher charge's minimum (x = 0) to the lower's (x = 1). A charge's relaxation energy is its energy at the other's structure above its own minimum. Its phonon energy is from the cell's curvature along Q about that minimum, and its Huang–Rhys factor counts the phonons in its relaxation. A barrier on the curves is the least classical energy at which the two states meet, with the carrier at its band's edge. Tunnelling or a crossing off the line can make a real activation energy far lower, and a repulsive centre's field adds to it. Marcus's is (released − λ)²/4λ, for the mean relaxation energy λ, where the two are within twofold. A capture is inverted if it releases more than the final charge's relaxation energy. Light's energies are vertical ones, between the level and that band's edge. They're given where they lie in the gap and both charges keep the carrier on the defect, and don't show that it glows. A width is at half height, for a Gaussian. It takes one vibration along the line for all those in the cell, and so is narrower than they would give wherever soft and stiff ones both take part. A cross-section is for direct capture by many phonons alone, into one final structure, and is the coefficient over √(3kT/m), with the density-of-states mass. It leaves out capture through excited or hydrogen-like states, other vibrations, Auger capture and light, so a real one can be far larger. The carrier is taken to be in its band, though many oxides trap holes by themselves. A host's atom between the sites, with an empty site beside it, has sometimes just swung aside by about 1 Å, with its bonds whole. A small v is a vacancy.", "band_gap_eV": {"HSE06": 6.09, "DD-r²SCAN": 6.88, "HISS": 6.97, "r²SCAN": 4.94}, "level_above_valence_band_eV": {"HSE06": 4.67, "DD-r²SCAN": 5.03, "HISS": 5.17, "r²SCAN": 3.95}, "distance_between_the_minima_u½Å": {"HSE06": 1.57, "DD-r²SCAN": 1.6, "HISS": 1.61, "r²SCAN": 1.52}, "longest_move_of_an_atom_Å": {"HSE06": 0.12, "DD-r²SCAN": 0.12, "HISS": 0.11, "r²SCAN": 0.12}, "part_of_each_relaxation_energy_from_ions_beyond_the_cell_eV": 0.29, "states": [{"charge": 1, "net_spin_μB": 0, "structure_in_HSE06": "One Ta lies on a 7-fold site of Hf, with 7 O at 1.92 to 2.19 Å.", "relaxation_energy_eV": {"HSE06": 0.93, "DD-r²SCAN": 0.98, "HISS": 1.04, "r²SCAN": 0.84}, "phonon_energy_meV": {"HSE06": 48, "DD-r²SCAN": 49, "HISS": 50, "r²SCAN": 46}, "Huang_Rhys_factor": {"HSE06": 17.0, "DD-r²SCAN": 18.0, "HISS": 18.0, "r²SCAN": 16.0}}, {"charge": 0, "net_spin_μB": 1, "structure_in_HSE06": "One Ta lies on a 7-fold site of Hf, with 7 O at 2.02 to 2.25 Å.", "relaxation_energy_eV": {"HSE06": 0.89, "DD-r²SCAN": 0.95, "HISS": 1.01, "r²SCAN": 0.76}, "phonon_energy_meV": {"HSE06": 45, "DD-r²SCAN": 46, "HISS": 49, "r²SCAN": 43}, "Huang_Rhys_factor": {"HSE06": 17.0, "DD-r²SCAN": 18.0, "HISS": 18.0, "r²SCAN": 15.0}}], "electron_capture": {"reaction": "Ta_Hf(+1) + e⁻ → Ta_Hf(0)", "centre": "attractive", "energy_released_eV": {"HSE06": 1.41, "DD-r²SCAN": 1.85, "HISS": 1.8, "r²SCAN": 0.98}, "barrier_rests_on_an_extended_curve_in": "HSE06 and r²SCAN", "barrier_on_the_curves_eV": {"HSE06": 0.09, "r²SCAN": 0.02}, "Marcus's_barrier_eV": {"HSE06": 0.07, "DD-r²SCAN": 0.2, "HISS": 0.15, "r²SCAN": 0.01}, "emitted_light_eV": {"HSE06": 0.52, "DD-r²SCAN": 0.9, "HISS": 0.79, "r²SCAN": 0.22}, "its_width_at_0_K_eV": {"DD-r²SCAN": 0.54, "HISS": 0.55}, "absorbed_light_that_frees_the_carrier_eV": {"HSE06": 2.34, "DD-r²SCAN": 2.83, "HISS": 2.84, "r²SCAN": 1.83}, "doubts_on_the_cross_section": "An attractive centre often captures much faster through its hydrogen-like states. A value over 2.2e-14 cm² passes what s-wave scattering allows at 300 K, so it only shows that the capture is very fast.", "direct_multiphonon_cross_section_at_300_K_cm²": {"HSE06": 8.4e-15, "DD-r²SCAN": 3.4e-16, "HISS": 1.2e-15, "r²SCAN": 3.5e-14}, "its_range_among_the_hybrids_in_decades": 1.4, "in_HSE06": {"coupling_eV_per_u½Å": 0.026, "coupling_taken_at": "Ta_Hf(0)", "Sommerfeld_factor_at_300_K": 10.0, "coefficient_at_300_K_cm³_per_s": 7.1e-08, "cross_section_cm²": {"150 K": 1.3e-14, "450 K": 7.6e-15}, "its_activation_energy_near_300_K_eV": -0.01}}, "hole_capture": {"reaction": "Ta_Hf(0) + h⁺ → Ta_Hf(+1)", "centre": "neutral", "energy_released_eV": {"HSE06": 4.67, "DD-r²SCAN": 5.03, "HISS": 5.17, "r²SCAN": 3.95}, "barrier_on_the_curves_eV": {"HSE06": "over 2.5", "DD-r²SCAN": "over 2.5", "HISS": "over 2.5", "r²SCAN": "over 2.5"}, "Marcus's_barrier_eV": {"HSE06": "over 2.5", "DD-r²SCAN": "over 2.5", "HISS": "over 2.5", "r²SCAN": "over 2.5"}, "emitted_light_eV": {"HSE06": 3.75, "DD-r²SCAN": 4.05, "HISS": 4.13, "r²SCAN": 3.11}, "its_width_at_0_K_eV": {"HSE06": 0.54, "DD-r²SCAN": 0.55, "HISS": 0.57, "r²SCAN": 0.52}, "absorbed_light_that_frees_the_carrier_eV": {"HSE06": 5.56, "DD-r²SCAN": 5.98, "HISS": 6.18, "r²SCAN": 4.71}, "doubts_on_the_cross_section": "In HSE06 the capture releases over three times its relaxation energy, where one vibration gives far too little, and other routes usually take over.", "direct_multiphonon_cross_section_at_300_K_cm²": {"HSE06": "under 1e-24", "DD-r²SCAN": "under 1e-24", "HISS": "under 1e-24", "r²SCAN": "under 1e-24"}, "in_HSE06": {"coupling_eV_per_u½Å": 0.0033, "coupling_taken_at": "Ta_Hf(+1)", "Sommerfeld_factor_at_300_K": 1.0}}, "agreement_between_methods": {"the_level_lies": {"in the gap's upper half": "HSE06, DD-r²SCAN, HISS and r²SCAN"}, "the_lower_barrier_on_the_curves_is": {"the electron's": "HSE06, DD-r²SCAN, HISS and r²SCAN"}, "the_electron's_capture_is": {"inverted": "HSE06, DD-r²SCAN, HISS and r²SCAN"}, "the_hole's_capture_is": {"inverted": "HSE06, DD-r²SCAN, HISS and r²SCAN"}, "range_of_λ_among_the_hybrids_as_percent_of_its_mean": 12}, "atoms_in_HSE06": {"orbital_that_takes_the_carrier": "By Löwdin's projections at x = 0.5 and one k-point, which can make like atoms differ, it has 70% on Ta1 (mostly d), and 2% on the half of the atoms that is furthest from the defect.", "bonds_and_near_distances_that_change_most_Å_from_+1_to_0": ["O1–Ta1 1.916 → 2.022", "O2–Ta1 2.027 → 2.128", "Hf1–O2 2.334 → 2.234", "O1–Hf3 2.231 → 2.135", "Hf4–O3 2.332 → 2.244", "Hf2–O1 2.240 → 2.153"], "columns": "atom | place at x = 0, in Å from the defect's middle | move to x = 1, in Å | moments at x = 0 and 1, in μB | Bader charges likewise", "nearest_atoms": ["Ta1 | 0.00 0.00 0.00 | 0.02 -0.01 0.02 | 0.00 0.72 | 3.12 2.69", "O1 | -0.84 1.59 -0.66 | -0.07 0.05 -0.04 | 0.00 0.03 | -1.32 -1.37", "O2 | 0.97 -1.30 -1.22 | 0.09 -0.07 -0.03 | 0.00 0.03 | -1.35 -1.38", "O3 | -1.32 -0.94 1.23 | -0.07 0.00 0.03 | 0.00 0.02 | -1.37 -1.39", "O4 | 0.49 0.97 1.73 | 0.03 0.02 0.06 | 0.00 0.02 | -1.35 -1.36", "O5 | 1.70 0.96 -0.65 | 0.03 0.00 -0.02 | 0.00 0.01 | -1.36 -1.37", "O6 | -1.55 -0.94 -1.23 | -0.02 -0.02 -0.03 | 0.00 0.02 | -1.38 -1.38", "O7 | 1.22 -1.33 1.24 | -0.01 -0.02 0.01 | 0.00 0.01 | -1.38 -1.39", "Hf1 | 2.63 -2.36 0.03 | -0.01 0.01 -0.02 | 0.00 0.01 | 2.78 2.78", "Hf2 | -0.33 2.70 -2.54 | -0.02 -0.02 0.03 | 0.00 0.01 | 2.79 2.78", "Hf3 | -2.66 2.68 0.04 | 0.03 -0.01 -0.02 | 0.00 0.01 | 2.79 2.77", "Hf4 | -2.98 0.02 2.56 | 0.01 -0.01 -0.01 | 0.00 0.01 | 2.79 2.78"]}, "curves_in_HSE06": {"columns": "x | Q in u½Å | the cell's energy in eV above its own minimum, of Ta_Hf(+1) | of Ta_Hf(0). Brackets mark a point that the curve leaves out, as one charge's electrons are changing their state there or before it, and a dash one that wasn't obtained.", "points": ["-1.86 | -2.92 | 2.618 | –", "-1.39 | -2.18 | 1.414 | –", "-0.93 | -1.46 | 0.612 | (1.898)", "-0.46 | -0.73 | 0.147 | (1.234)", "0.00 | 0.00 | 0.000 | 0.597", "0.25 | 0.39 | 0.041 | 0.338", "0.50 | 0.79 | 0.163 | 0.151", "0.75 | 1.18 | 0.362 | 0.038", "1.00 | 1.57 | 0.636 | 0.000", "1.48 | 2.33 | 1.369 | 0.140", "2.00 | 3.14 | 2.446 | 0.600", "2.53 | 3.97 | 3.849 | 1.401", "3.08 | 4.83 | 5.646 | 2.603"]}, "host_crystal": {"primitive_cell_Å": ["0.0000 5.0301 0.0000", "0.0000 0.0000 5.0588", "5.2461 0.0000 0.0000"], "supercell_matrix": [[-2, 1, -1], [1, -2, -1], [-1, -2, 1]], "nearest_image_Å": 12.4, "means_over_directions_in_r²SCAN": {"optical_permittivity": 4.71, "static_permittivity": 21.6, "mean_longitudinal_optical_phonon_meV": 81}, "masses_of_one_band_and_valley_in_HSE06": {"electron": {"density_of_states": 1.9, "harmonic_mean": 1.8}, "hole": {"density_of_states": 3.5, "harmonic_mean": 1.9}}}, "run_times": ["HSE06 relaxation and search for lower electronic states in our DFT code, 3 runs (144 atoms): 28 to 58 s each on one H100.", "HSE06 in our DFT code: both charges' relaxations, the points of both curves, and the searches for lower electronic states (144 atoms): 281 s on one H100.", "HSE06 relaxation of the perfect supercell, and band edges in the primitive cell, in our DFT code (144 atoms): 20 s on one H200.", "HSE06 electron–phonon couplings with the band edges in our DFT code (144 atoms): 213 s on one H100.", "DD-r²SCAN in our DFT code: both charges' relaxations, the points of both curves, and the searches for lower electronic states (144 atoms): 313 s on one H100.", "DD-r²SCAN relaxation of the perfect supercell, and band edges in the primitive cell, in our DFT code (144 atoms): 23 s on one H200.", "HISS in our DFT code: both charges' relaxations, the points of both curves, and the searches for lower electronic states (144 atoms): 412 s on one H100.", "HISS relaxation of the perfect supercell, and band edges in the primitive cell, in our DFT code (144 atoms): 46 s on one H200.", "r²SCAN in our DFT code: both charges' relaxations, the points of both curves, and the searches for lower electronic states (144 atoms): 1,022 s on 32 vCPUs (AMD EPYC).", "r²SCAN relaxation of the perfect supercell, and band edges in the primitive cell, in our DFT code (144 atoms): 34 s on 32 vCPUs (AMD EPYC)."]}